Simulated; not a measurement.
{"formula": "BaCaCuS3", "space_group": "C2/m", "property": "magnetic ground state among collinear orders", "method": {"name": "r²SCAN", "program": "dft", "known_error": "On metals with no moment on V to Ni or in an f shell in our tests, it told rightly whether a magnet has a net moment or is an antiferromagnet in 4 of 7, gave moments to 7 of 18 that have no magnetic order, and made weak magnets' moments several times too large. Its competing phases and elements may have used one too. Put on one zero, their energies agreed within 0.13 meV per atom in nine of ten, but about one magnetic run in fifty ended in another state."}, "notes": ["The moments are spins alone, and a site's is that within a sphere whose radius is about 0.4 of its atom's shortest bond.", "A label such as S1 counts that element's sites, in the structure's order.", "r²SCAN can give a metal moments that are too large, or that the real one lacks, and can choose the wrong order."], "caution": "Some of these results are doubtful; see the notes after them.", "values": {"magnetic_order": "antiferromagnetic", "kind_of_order_is_decided_in_this_method": false, "net_moment_μB_per_formula_unit": 0.0, "site_moments_μB": {"Cu": [0.32, -0.32], "S1": [0.07, -0.07], "S2": [0.11, -0.11], "S3": [0.13, -0.13]}, "list_of_orders": [{"order": "parallel spins", "energy_meV_per_magnetic_atom": 0}, {"order": "the ground state's order (spins opposed in none of the Cu–Cu pairs at 4.07 Å, half at 5.29 Å and none at 7.06 Å)", "energy_meV_per_magnetic_atom": 3.2}, {"order": "spins opposed in none of the Cu–Cu pairs at 4.07 Å, none at 5.29 Å and all at 7.06 Å", "energy_meV_per_magnetic_atom": 5.1}, {"order": "spins opposed in none of the Cu–Cu pairs at 4.07 Å, half at 5.29 Å and all at 7.06 Å", "energy_meV_per_magnetic_atom": 6.7}, {"order": "spins opposed in all of the Cu–Cu pairs at 4.07 Å, all at 5.29 Å and half at 7.06 Å (0.2 μB on Cu)", "energy_meV_per_magnetic_atom": 11.3}]}, "structure": {"cell": {"a": 13.569, "b": 4.082, "c": 10.459, "beta": 91.67}, "sites": [["Ba", "4i", 0.254, 0, 0.2638], ["Ca", "2a", 0, 0, 0], ["Ca", "2c", 0, 0, 0.5], ["Cu", "4i", 0.4732, 0, 0.7435], ["S", "4i", 0.0656, 0, 0.7526], ["S", "4i", 0.3677, 0, 0.5686], ["S", "4i", 0.3691, 0, 0.9108]], "relaxed_in": "r²SCAN", "starting_structure": "a calculated one from the Alexandria database"}, "ground_state": {"method": "r²SCAN", "program": "dft", "energy_above_hull_meV_per_atom": 73}, "notes_on_the_results": {"notes": ["By their coarse meshes of k-points, the list's energies can be several meV off.", "The crystal's relaxation began in space group Cmcm with 12 atoms in the primitive cell, and didn't keep that symmetry.", "The magnetic order is undecided, since the lowest states are too close to rank with confidence. One of them has a net moment of 0.9 μB per formula unit, and the values are for another. Spins are parallel out to 5.17 Å, and opposed in all of the Cu–Cu pairs at 5.39 Å and in none at 6.58 Å. The spins form (001) layers 5.1 to 5.4 Å apart, two up and two down.", "This is the lowest state found from 11 collinear starts. The list's distances and energies, per Cu, are from rougher runs with fewer k-points, on the structure relaxed from parallel spins. With the two compared states relaxed and with the full k-points, this state lies 2.3 meV per Cu below parallel spins. The list leaves out further states, from +10.3 up."]}}